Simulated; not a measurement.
{"formula": "GaAlSb2", "space_group": "P-4m2", "property": "point defect", "of": {"defect": "Si on Al's site"}, "method": {"name": "DD-RSH-CAM supercell at one k-point, with the atoms relaxed from where r²SCAN+rVV10 left them after a search in PBEsol, and corrected for its size", "program": "VASP 6.6.1, with our DFT code for the band gap and the permittivities, and pydefect 0.10.1 for the correction", "known_error": "Seventeen donors' levels were 0.19 eV from measured ones on average, but the six deeper than 0.1 eV were 0.4 off and the worst 1.7; those tests had no relaxation in the hybrid."}, "notes": ["Charges from +1 to −3 were calculated, in a supercell of 48 atoms whose images lie 11.5 Å apart. There, at one mean-value k-point, away from Γ, VASP relaxed 16 defect structures with PBEsol, and then, with r²SCAN+rVV10, the best at each charge that the defect held. A relaxation stops, often at its first step in the second functional, once it is predicted to gain under 4 meV more in the first or 8 meV in the second, and that gain is counted. One that runs out of steps may have up to 50 meV left. The size correction (after Kumagai and Oba) uses a static permittivity of 13.6.", "A DX centre isn't ruled out, since the search has missed that deep state of charge −1 in other such donors. Only the nearest neighbours are listed, so longer bonds may be left out.", "A shallow level's depth isn't the hybrid's own, since the model takes its mass and permittivity from the study in r²SCAN.", "The remaining notes are on the crystal's structure and ground state.", "Without spin–orbit coupling, a narrow gap in r²SCAN+rVV10 of a compound of Sb, Te, Hg or Tl can be too wide as well as too narrow.", "With spin–orbit coupling a gap in r²SCAN+rVV10 is usually too narrow, so it needn't be nearer the real one than the gap without."], "caution": "Some of these results are doubtful; see the notes after them.", "structure": {"cell": {"a": 4.338, "c": 6.129}, "sites": [["Ga", "1a", 0, 0, 0], ["Al", "1c", 0.5, 0.5, 0.5], ["Sb", "2g", 0, 0.5, 0.2487]], "relaxed_in": "r²SCAN+rVV10", "starting_structure": "an ordered model of a disordered alloy, made by putting other elements into a structure from the Materials Project or the Crystallography Open Database and relaxing it with the learned potential PET-OMat"}, "values": {"host_band_gap_eV": 1.16, "stable_charges": [1, 0], "transition_levels": [{"charges": "+1/0", "above_valence_band_eV": 1.15, "below_conduction_band_eV": 0.01, "kind": "shallow donor"}]}, "ground_state": {"method": "r²SCAN+rVV10", "program": "our DFT code", "energy_above_hull_meV_per_atom": 4, "magnetic_order": "none"}, "notes_on_the_results": {"notes": ["VASP then relaxed the perfect cell and five of the defect's structures in DD-RSH-CAM, on the same lattice but without dispersion forces. The perfect cell's atoms moved by up to 0.02 Å, which gained 0.02 eV, and the defect's structures were given the same moves beforehand. The valence-band top is the perfect cell's highest level, moved by r²SCAN's step from its k-point to the true top. The gap of 1.16 eV is DD-RSH-CAM's by our DFT code on r²SCAN's structure, less the 0.01 eV by which relaxing narrowed it at the cell's k-point. These values leave out spin–orbit coupling, which narrows the ground state's gap by 0.21 eV. DD-RSH-CAM's share of exact exchange falls from 100% at short range to 8% at long range, which is the inverse of the crystal's electronic permittivity, and is half way between at 0.4 Å.", "With r²SCAN+rVV10, VASP also ran the states that are stable or nearly so in a larger supercell, of 96 atoms whose images lie 15.0 Å apart, but at a charge of 0, a carrier that was held in the first cell didn't stay localised there. So they all keep the first cell's energies, of which that state's is less sure than usual.", "As the Fermi level rises through the gap, the defect's charge goes from +1 to 0. (+1/0) is shallow: no deeper state of its electron was found, and a hydrogen-like model with a calculated band mass of 0.14 free-electron masses binds it by roughly 0.01 eV. No negative state was found to be stable in the gap (though the crossing (+1/−1) lies only 0.37 eV inside the conduction band).", "Counting from the valence-band top, the study from r²SCAN+rVV10's energies, in HSE06's gap of 1.1 eV, has (+1/0) shallow, about 0.01 eV from the conduction-band bottom by a hydrogen-like model.", "At a charge of +1, it has 4 Sb at 2.60 Å, where Al had 4 Sb at 2.65 Å.", "At a charge of −1 it can rearrange, but the best such structure that was found misses being stable by 0.75 eV where it comes nearest: it has 3 Sb at 2.62 Å and 1 Al at 3.04 Å, where Al had 4 Sb at 2.65 Å, and lies 1.7 Å off the site.", "The defect's own relaxation in DD-RSH-CAM gained 0.00 eV at +1, 0.01 eV at 0, 0.03 eV at −1, 0.04 eV at −2 and 0.05 eV at −3.", "Another form of this crystal is 1 meV per atom lower, so this one may be unstable to a distortion that this supercell can't hold."]}, "run_times": {"this_property": ["Our DFT code, r²SCAN DFPT permittivity and Born charges with their ground state (4 atoms, 245 k-points, 1,568-point k-mesh for the density and further k-points of its own for the field's response): 80 s on 4 vCPUs (AMD EPYC).", "Our DFT code, RPA@r²SCAN dielectric matrix at one q-point with its ground state (4 atoms, 4 k-points, 1,035 empty bands, 150 eV screening cutoff): 10 s on 16 vCPUs (AMD EPYC).", "Our DFT code, DD-RSH-CAM single point (4 atoms, 108 k-points): 14 s on 16 vCPUs (AMD EPYC).", "Our DFT code, DD-RSH-CAM's screened stand-in single point with band energies (4 atoms, 108 k-points, bands at 2 k-points): 18 s on 16 vCPUs (Intel Xeon).", "Our DFT code, r²SCAN single point, 2 runs (4 atoms): 5 s (72 k-points) and 13 s (360 k-points) on 4 vCPUs.", "Our DFT code, r²SCAN single point with band energies, 5 runs (4 atoms, 245 k-points): from 7 s (bands at 7 k-points) to 17 s (bands at 100 k-points) on 4 vCPUs, summing to 53 s.", "Our DFT code, HSE06 single point with band energies (4 atoms, 108 k-points, bands at 2 k-points): 31 s on 16 vCPUs (Intel Xeon).", "Our DFT code, r²SCAN DFPT Γ-point phonons, permittivity and Born charges with their ground state (4 atoms, 245 k-points, 1,568-point k-mesh for the density and further k-points of its own for the field's response): 66 s on 16 vCPUs (Intel Xeon).", "pydefect, finite-size charge corrections, 23 runs: 1 to 3 s each on 4 vCPUs, summing to 46 s.", "Its runs, timed or not, include those on the perfect crystal, and the semilocal search for the defect's structures."]}}